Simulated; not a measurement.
{"formula": "BaAg2GeSe3S", "space_group": "P1", "property": "piezoelectric response", "method": {"name": "r²SCAN+rVV10, from the Berry phases and stresses of strained cells, the Born charges and the vibrations at Γ, at 0 K, with the response to a field in r²SCAN", "program": "dft", "known_error": "In our tests of r²SCAN on three crystals like wurtzite, d₃₃ was 2 to 20% from the measured one, and a soft crystal's coefficients, or those whose electrons' and atoms' parts largely cancel, can be much further off."}, "notes": ["The coefficients are the independent ones of one domain, in Voigt's notation, with x along a and y in the plane of a and b. e is for a held strain, and d for a free crystal. Both change sign in the inverted crystal.", "The remaining notes are on the crystal's structure and ground state.", "r²SCAN+rVV10 puts Cu's and Ag's filled d levels too high, so such a compound's gap is typically 0.6 to 1.1 eV too narrow, and can close."], "structure": {"cell": {"a": 6.412, "b": 6.456, "c": 6.472, "alpha": 112.32, "beta": 114.46, "gamma": 101.35}, "sites": [["Ag", "1a", 0, 0, 0], ["Ag", "1a", 0.3587, 0.3601, 0.9683], ["Ba", "1a", 0.1812, 0.6716, 0.4926], ["Ge", "1a", 0.6652, 0.178, 0.4909], ["Se", "1a", 0.0225, 0.5324, 0.8766], ["Se", "1a", 0.6435, 0.1465, 0.1062], ["Se", "1a", 0.7098, 0.8253, 0.4944], ["S", "1a", 0.3199, 0.1973, 0.4829]], "relaxed_in": "r²SCAN+rVV10", "starting_structure": "a calculated one from the Open Quantum Materials Database"}, "values": {"largest_longitudinal_e_C_per_m2": 0.19, "largest_longitudinal_d_pC_per_N": 5.3, "largest_shear_d_pC_per_N": 11.3, "size_of_hydrostatic_d_pC_per_N": 2.4, "largest_longitudinal_g_mV_m_per_N": 50.0, "largest_thickness_coupling_k2_percent": 0.6, "largest_shear_thickness_coupling_k2_percent": 1.2, "largest_clamped_film_e31f_C_per_m2": 0.22, "largest_harvesting_figure_GPa": 0.41, "e_C_per_m2": {"e11": -0.15, "e12": 0.0, "e13": -0.04, "e14": -0.04, "e15": -0.02, "e16": 0.07, "e21": 0.04, "e22": -0.18, "e23": -0.01, "e24": 0.04, "e25": 0.01, "e26": -0.02, "e31": 0.07, "e32": -0.12, "e33": -0.08, "e34": 0.0, "e35": 0.05, "e36": 0.02}, "d_pC_per_N": {"d11": -3.2, "d12": 2.3, "d13": -0.4, "d14": -3.6, "d15": 1.0, "d16": 3.8, "d21": 2.8, "d22": -5.3, "d23": 1.0, "d24": 2.5, "d25": 0.0, "d26": -1.8, "d31": 3.0, "d32": -3.4, "d33": -1.1, "d34": -0.7, "d35": 3.4, "d36": 1.5}}, "ground_state": {"method": "r²SCAN+rVV10", "program": "dft", "energy_above_hull_meV_per_atom": 3, "magnetic_order": "none"}, "notes_on_the_results": {"notes": ["Elastic constants, with the atoms free and no field: C₁₁ = 66.5, C₁₂ = 33.7, C₁₃ = 32.5, C₂₂ = 57.7, C₂₃ = 33.2, C₃₃ = 84.0, C₄₄ = 16.6, C₅₅ = 15.9 and C₆₆ = 19.2 GPa, among others.", "The longitudinal e is largest in size along (x, y, z) = (−0.96, 0.27, 0.05), at +0.19 C/m². Of that, −0.29 comes from the electrons with the atoms held, and +0.48 from the atoms' shifts, to which the vibration at 373 cm⁻¹ (72% S and 27% Ge, by kinetic energy) gives +0.32.", "A plate's most nearly longitudinal thickness vibration has a coupling k² of up to 0.6%, with the plate's normal along (x, y, z) = (0.13, 0.99, 0.10). Along it, the static permittivity with the cell held is 11.7, and the stiffness against stretching is 53 GPa. A shear thickness vibration's k² is up to 1.2%, with the normal along (x, y, z) = (−0.57, 0.80, −0.18). Its motion is along (x, y, z) = (0.77, 0.56, −0.30), with an e of 0.14 C/m² in size and a stiffness at zero field of 14.9 GPa. The static permittivity along that normal is 12.3.", "In a film that its substrate holds in the plane, the transverse coefficient e₃₁,f, which is the charge on its faces for a stretch in the plane, is up to 0.22 C/m² in size, with the film's normal along (x, y, z) = (−0.82, 0.44, 0.35). With that normal, e₃₁,f is −0.22 C/m² for a stretch along (x, y, z) = (0.26, 0.85, −0.46), against +0.01 for one across that. Of the −0.22, +0.26 comes from the electrons with the atoms held, and −0.48 from the atoms' shifts. The harvesting figure e₃₁,f²/ε is up to 0.41 GPa, with the normal along (x, y, z) = (−0.86, 0.41, 0.29), where the film's relative permittivity is 13.3.", "In size, the largest longitudinal d is 5.3 pC/N, along (x, y, z) = (0.00, 1.00, 0.05). The largest voltage coefficient g of a plate with electrodes on its faces, which is d over the free crystal's permittivity, both along its normal, is 50.0 mV m/N, along (x, y, z) = (0.00, −1.00, 0.02). The largest shear coefficient of any cut is 11.3 pC/N in size, with the field along (x, y, z) = (−0.56, 0.82, 0.13), and the shear in a plane that contains the field. The hydrostatic coefficient, which is the polarisation that an equal pressure on all sides gives, is 2.4 pC/N in size."]}, "run_times": {"this_property": ["r²SCAN+rVV10 finite-difference Γ-point phonons with their ground state (8 atoms, 6×6×6 k-mesh): 5.7 min on 16 vCPUs (AMD EPYC).", "r²SCAN DFPT permittivity and Born charges with their ground state (8 atoms, 6×6×6 k-mesh, further k-points of its own for the field's response): 3.8 min on 16 vCPUs (AMD EPYC).", "r²SCAN+rVV10 single point with Berry-phase polarisation, 13 runs (8 atoms, 7×7×7 k-mesh): 23 to 33 s each on 16 vCPUs (AMD EPYC), summing to 5.9 min.", "Together these used 4.1 vCPU-hours."]}}